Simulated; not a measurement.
{"material": "amorphous Ta₆₁W₃₉ oxide", "family": "optical oxide films and glasses", "design": {"base": "Ta", "second": "W", "second_percent": 39, "third": null, "third_percent": 0, "fourth": null, "fourth_percent": 0}, "nominal_atomic_percent": {"O": 72.94, "Ta": 16.51, "W": 10.55}, "method": "The learned potential PET-MAD-S 1.6 cooled 6 melts of about 97 atoms (starting temperature 4400 to 4500 K) at 96 to 99 K/ps, with its pressure corrected to DFT's, to 45% of their starting temperature, and then to 300 K in a few ps. r²SCAN+rVV10 then relaxed each glass's atoms and volume at 0 K. Springs kept the hot anions from pairing. So fast a quench leaves more disorder than a real glass has, and the composition may really crystallise or unmix. VASP then calculated the cells in r²SCAN+rVV10 at one k-point, without spin. A cell counts as relaxed if no force is over 0.15 eV/Å. A learned potential proposes how the ions follow a strain or a field, and directions in which it slides are pinned. That can leave one cell's modulus a fifth too high. The moduli are Voigt's averages, an upper bound. Neighbours are counted within 1.32 times the cation's usual distance to its three nearest anions, and their means are over the cations. The mean bond length averages each kind of bond's median. The formation energy is from the elements' crystals and molecules, whose runs had their own cutoff and k-meshes, with no correction. The electrons' responses are plain r²SCAN's. The spectrum is of independent electrons on a finer mesh, with the empty bands raised by HSE06's shift. Tauc's line is fitted where α is 30,000 to 200,000 per cm, and no gap is given where it ends well below the cells' lowest transitions. The index is at 633 nm, from ε∞ in a finite field, with that spectrum's dispersion.", "check_against_measurements": {"summary": "Against measurements on dense films and bulk glasses of oxides and oxynitrides, this method's mean error, and its root-mean-square error in a change, were: density 1% low and 5% (45 cases); Young's modulus 18% low and 21% (29 cases); index 1% high and 3% (34 cases); dielectric constant κ 3% low and 37% (76 cases); Tauc gap 13% low and 23% (31 cases, and 1 with no value). Over amorphous materials of all sorts, they were 1% high and 2% for 50 bond lengths, and 1% high and 13% for 53 coordination numbers. No formation energy or thermal conductivity was compared.", "properties": {"density": {"bar": "met", "least_change_taken_as_resolved": "12%"}, "Young's modulus": {"bar": "missed, with an error in a change of 21% (23% among films), against a bar of 11% and 64% for predicting no change", "least_change_taken_as_resolved": "26%"}, "refractive index": {"bar": "missed, with an error in a change of 4.1% among films, against a bar of 3.5% and 19% for predicting no change", "least_change_taken_as_resolved": "7%"}, "dielectric constant κ": {"bar": "missed, with an error in a change of 37% (45% among films), against a bar of 15% and 90% for predicting no change", "least_change_taken_as_resolved": "57%"}, "Tauc gap": {"bar": "missed, with an error in a change of 23%, against a bar of 9% and 39% for predicting no change", "least_change_taken_as_resolved": "26%"}, "mean bond length": {"bar": "missed, with an error in a change of 2.7% among films, against a bar of 2% and 22% for predicting no change", "least_change_taken_as_resolved": "4%"}, "mean coordination number": {"bar": "missed, with an error in a change of 13% (15% among films), against a bar of 10% and 69% for predicting no change", "least_change_taken_as_resolved": "17%"}}}, "density_g_per_cm3": {"mean": 6.674, "standard_error": 0.094, "cells": 6}, "youngs_modulus_gpa": {"mean": 59.912, "standard_error": 4.266, "cells": 5}, "refractive_index": {"mean": 2.046, "standard_error": 0.022, "cells": 4}, "static_dielectric_constant": {"mean": 17.277, "standard_error": 1.262, "cells": 4}, "tauc_gap_ev": {"mean": 4.15, "standard_error": 0.101, "cells": 4}, "mean_coordination": {"mean": 5.367, "standard_error": 0.016, "cells": 6}, "mean_bond_length_angstrom": {"mean": 1.912, "standard_error": 0.006, "cells": 6}, "formation_energy_ev_per_atom": {"mean": -2.673, "standard_error": 0.011, "cells": 6}, "reuss_lower_bound_on_youngs_modulus_gpa": 47.506, "neighbours": {"O": {"Ta": {"number": 1.256, "median_distance_angstrom": 1.951}, "W": {"number": 0.735, "median_distance_angstrom": 1.846}}, "Ta": {"O": {"number": 5.573, "median_distance_angstrom": 1.951}}, "W": {"O": {"number": 5.048, "median_distance_angstrom": 1.846}}}, "spectrum": {"note": "Near and below the gap it includes the defect states that so fast a quench leaves.", "photon_energy_ev": [3.2, 3.7, 4.2, 4.7, 5.2, 5.7, 6.2, 6.7, 7.2], "epsilon_2": [0.0, 0.001, 0.054, 0.76, 2.521, 4.201, 5.377, 5.476, 4.847]}, "notes_on_the_results": {"remarks": ["Cell 3 gave no elastic constants. They came out unstable, which this method's noise can cause.", "HSE06's highest filled and lowest empty levels at Γ, which may be a defect's, lie 4.42, 4.04, 4.18, 3.69 eV apart in the cells. It puts the six levels on each side of the gap 1.02 eV further apart, on average, than r²SCAN does.", "Tauc's line is fitted to the cells' mean r²SCAN spectrum of independent electrons, raised by that much, where α is 30,000 to 200,000 cm⁻¹. α first reaches 10,000 cm⁻¹ at 4.30 eV and 100,000 cm⁻¹ at 4.85 eV.", "The cells' own indices are 2.028, 2.023, 2.109, 2.020, and those cells' mean density is 6.726 g/cm³."]}, "run_times": ["melt and quench on the learned potential PET-MAD-S 1.6 (with VASP's single points, to correct its pressure), 6 runs (96 to 100 atoms): 5,541 to 8,319 s each on 4 vCPUs (AMD EPYC, Intel Xeon).", "r²SCAN+rVV10 relaxation in VASP, 6 runs (96 to 100 atoms): 506 to 2,678 s each on 16 vCPUs (AMD EPYC).", "r²SCAN response to a field in VASP, 4 runs (96 to 100 atoms): 1,604 to 3,260 s each on 16 vCPUs (AMD EPYC, Intel Xeon).", "r²SCAN response to a field in VASP (again, by damped steps, as the Born charges had missed their sum rule), 2 runs (96 to 100 atoms): 3,127 to 8,946 s each on 16 vCPUs (AMD EPYC, Intel Xeon).", "r²SCAN+rVV10 force constants in VASP, 4 runs (96 to 100 atoms): 731 to 1,125 s each on 16 vCPUs (AMD EPYC, Intel Xeon).", "r²SCAN+rVV10 elastic constants in VASP, 5 runs (96 to 100 atoms): 639 to 2,250 s each on 16 vCPUs (AMD EPYC, Intel Xeon).", "HSE06 levels in VASP, 4 runs (96 to 100 atoms): 255 to 335 s each on 16 vCPUs (AMD EPYC, Intel Xeon).", "r²SCAN optical spectrum in VASP, 4 runs (96 to 100 atoms): 384 to 876 s each on 16 vCPUs (AMD EPYC, Intel Xeon).", "r²SCAN+rVV10 elastic constants in VASP, with no result: 1,208 s on 16 vCPUs (Intel Xeon)."]}